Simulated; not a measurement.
{"formula": "CdMoTeO6", "space_group": "P-42_1m", "property": "the band gap in LAK, TASK, mTASK or HLE17, semilocal stand-ins for a hybrid", "method": {"name": "a meta-GGA made for gaps, starting from the crystal as relaxed in r²SCAN+rVV10", "program": "VASP 6.6.1", "settings": {"functional": "TASK"}, "run_in": "TASK", "in_general": "Each meta-GGA is self-consistent on the ground state's structure and magnetic order, without spin–orbit coupling. Against measured gaps, our mean signed errors for s–p semiconductors and for insulators over 4.5 eV were: TASK +0.1 and −0.5 eV, mTASK +0.4 and +0.5, LAK −0.2 and −2.4, HLE17 −0.3 and −1.7, and r²SCAN −0.6 and −2.5. All were low for oxides with empty d shells, and TASK averaged −0.7 in oxides and fluorides. VASP gives the levels, and our own scripts find the band edges. Any check in GPAW calls Libxc through a wrapper of our own for LAK and HLE17, and makes some of its PAW files afresh."}, "structure": {"cell": {"a": 5.261, "c": 8.991}, "sites": [["Cd", "2a", 0, 0, 0], ["Mo", "2c", 0, 0.5, 0.3155], ["Te", "2c", 0, 0.5, 0.7383], ["O", "4e", 0.1821, 0.6821, 0.4321], ["O", "4e", 0.2823, 0.7823, 0.7869], ["O", "4e", 0.306, 0.806, 0.1258]], "relaxed_in": "r²SCAN+rVV10", "starting_structure": "a measured one from the Crystallography Open Database"}, "values": {"band_gap_in_TASK_in_eV": 3.84, "excess_of_the_least_direct_gap_over_the_band_gap_in_TASK_in_eV": 0.1}, "notes_on_the_results": {"notes": ["Band gap in TASK, by VASP, on the structure that r²SCAN+rVV10 gave: 3.84 eV, indirect, from a point near k = (0.17, 0.05, 0.5) to a point near k = (0.48, 0, 0.44). The least direct gap is 3.94 eV, at a point near k = (0.44, 0.06, 0.5). Here k is in the reciprocal axes of the conventional cell.", "Band gap in r²SCAN+rVV10 itself, by our DFT code in the ground state: 3.46 eV, indirect, from a point near k = (0.21, 0, 0.5) to a point near k = (0.46, 0, 0.5)."]}, "run_times": {"this_calculation": ["VASP, TASK ground state and band-edge search (18 atoms, 36 k-points): 5.3 min on 16 vCPUs (AMD EPYC)."]}}